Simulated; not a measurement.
{"formula": "Li2Mo4O13", "space_group": "P-1", "property": "orbital make-up of the electronic states", "method": {"name": "r²SCAN, with Löwdin's projections of the states", "program": "our DFT code", "known_error": "In our tests on 61 crystals, our DFT code and VASP agreed within 0.05 eV on a centre and 1 point on a share nine times in ten, but another choice of orbitals often changes a share by 10 to 60% of itself, and typically moves a centre by 0.1 eV, or by 0.3 for an early metal's d and 0.7 for a metal's p."}, "notes": ["Our DFT code projects the states on free atoms' orbitals, made orthogonal by Löwdin's method, and our own script averages over energy, so counts and shares are approximate.", "A shell's centre is the mean energy of the middle 80% of its filled states, over all its element's atoms, and its marks are the means around their 10% and 90% points. Its count includes its share of the bonds, so a formally empty shell has one too.", "What a shell has below the lowest energy that is counted, as in the 2s bands of N, O and F, is left out, so its count can be short.", "Energies are from the valence-band top, and states are counted down to −12 eV. A shell may have gaps between its marks, so its centre is a mean and needn't be a level. Weight in a distant band can pull a mark far out, and the centre too.", "The shares of the highest filled and the lowest empty state are means over any states that are degenerate with them. Those within 0.3 eV can differ, since a flatter band nearby can outweigh that state.", "The rest of the states lies in shells that aren't named, such as most elements' outer s, or in no orbital, as between the atoms. Most metals' empty p shells aren't projected on, so their neighbours' counts and shares take in part of that weight.", "The remaining notes are on the crystal's structure and ground state.", "The gap in r²SCAN is typically 20 to 30% too narrow, by our tests."], "structure": {"cell": {"a": 8.239, "b": 8.572, "c": 11.46, "alpha": 96, "beta": 109.55, "gamma": 95.28}, "sites": [["Li", "2i", 0.1964, 0.4854, 0.0001], ["Li", "2i", 0.282, 0.1201, 0.625], ["Li", "2i", 0.3227, 0.9192, 0.3694], ["Mo", "2i", 0.0092, 0.4185, 0.6366], ["Mo", "2i", 0.0357, 0.2082, 0.3599], ["Mo", "2i", 0.1475, 0.8412, 0.0306], ["Mo", "2i", 0.3548, 0.7707, 0.6344], ["Mo", "2i", 0.3833, 0.5623, 0.3619], ["Mo", "2i", 0.4548, 0.1777, 0.9646], ["O", "1a", 0, 0, 0], ["O", "2i", -0.001, 0.328, 0.0046], ["O", "2i", 0.0459, 0.8249, 0.7999], ["O", "2i", 0.0902, 0.4333, 0.7934], ["O", "2i", 0.108, 0.271, 0.5786], ["O", "2i", 0.1242, 0.6008, 0.6], ["O", "2i", 0.1696, 0.4109, 0.3834], ["O", "2i", 0.1629, 0.8914, 0.6116], ["O", "2i", 0.1827, 0.0773, 0.4059], ["O", "2i", 0.2271, 0.8738, 0.1905], ["O", "2i", 0.221, 0.7006, 0.409], ["O", "2i", 0.2981, 0.5181, 0.2049], ["O", "2i", 0.3181, 0.7109, -0.0009], ["O", "2i", 0.35, 0.9971, 0.0067], ["O", "2i", 0.3519, 0.3291, 0.002], ["O", "2i", 0.3762, 0.1437, 0.8044], ["O", "2i", 0.4312, 0.7789, 0.7916], ["O", "2i", 0.464, 0.5917, 0.5853], ["O", "2i", 0.4724, 0.2702, 0.6133], ["O", "2i", 0.4742, 0.9222, 0.5994]], "relaxed_in": "r²SCAN", "starting_structure": "a calculated one from the Materials Project"}, "values": {"filled_shells": {"Mo 4d": {"electrons_per_atom": 3.4, "centre_eV": -4.17, "lower_mark_eV": -5.8, "upper_mark_eV": -2.5}, "O 2p": {"electrons_per_atom": 4.7, "centre_eV": -2.58, "lower_mark_eV": -5.1, "upper_mark_eV": -0.7}}, "shares_within_0.3_eV_of_the_valence_band_top_percent": {"O 2p": 98, "Mo 4d": 1, "the rest": 1}, "shares_within_0.3_eV_of_the_conduction_band_bottom_percent": {"Mo 4d": 66, "O 2p": 30, "the rest": 4}, "shares_of_the_highest_filled_state_percent": {"O 2p": 98, "Mo 4d": 1, "the rest": 1}, "shares_of_the_lowest_empty_state_percent": {"Mo 4d": 66, "O 2p": 30, "the rest": 4}}, "ground_state": {"method": "r²SCAN", "program": "our DFT code", "energy_above_hull_meV_per_atom": 9, "magnetic_order": "none"}, "run_times": {"this_property": ["Our DFT code, r²SCAN single point with density of states (57 atoms, 36 k-points, 336-point k-mesh for the density of states): 20 min on 16 vCPUs (AMD EPYC)."]}}